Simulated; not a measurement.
{"formula": "Ni3PdN", "space_group": "Pm-3m", "property": "Bader charges", "method": {"name": "r²SCAN, with Bader's analysis of the density", "program": "our DFT code", "known_error": "In our tests on over 100 crystals, our DFT code's and VASP's mean charges of an element differed by 0.01 e in the median, and by about 0.3 e at most, in perchlorates, where our DFT code's match a calculation with all the electrons."}, "notes": ["A Bader charge is not an oxidation state: in a salt it's usually smaller, and in an alloy it also counts how the atoms share the space.", "Our own script averages the atoms' charges, and gives any maximum of the density on a bond between two like atoms of a non-metal or metalloid to those atoms.", "Electrons between the atoms, as in an electride, count as an atom's unless the density has a maximum there.", "The remaining notes are on the crystal's structure and ground state.", "r²SCAN can give a metal moments that are too large, or that the real one lacks, and can choose the wrong order."], "values": {"mean_charges_e": {"Ni": 0.53, "Pd": -0.38, "N": -1.22}, "mean_basin_volumes_Å3": {"Ni": 9.8, "Pd": 16.3, "N": 7.8}}, "structure": {"cell": {"a": 3.765}, "sites": [["Ni", "3c", 0, 0.5, 0.5], ["Pd", "1a", 0, 0, 0], ["N", "1b", 0.5, 0.5, 0.5]], "relaxed_in": "r²SCAN", "starting_structure": "a calculated one from the Alexandria database"}, "ground_state": {"method": "r²SCAN", "program": "our DFT code", "energy_above_hull_meV_per_atom": 0, "magnetic_order": "ferromagnetic"}, "notes_on_the_results": {"notes": ["The remaining notes are on the crystal's structure and ground state.", "The crystal's relaxation began in space group Imma with 10 atoms in the primitive cell, and ended within 0.03 Å of the higher symmetry of space group Pm-3m."]}, "run_times": {"this_property": ["Our DFT code, r²SCAN single point with Bader charges (10 atoms, 1,008 k-points, spin-polarised): 3.9 min on 16 vCPUs (AMD EPYC)."]}}